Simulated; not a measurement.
{"formula": "Zr2ON2", "space_group": "P1", "property": "relaxed structure and formation energy", "method": {"name": "r²SCAN", "program": "dft", "known_error": "On compounds other than oxides and halides in our tests, it missed measured formation enthalpies by 0.06 eV per atom and volumes by 1.6% on average. Its competing phases and elements may have used any of our builds. Put on one zero, their energies agreed within 0.13 meV per atom in nine of ten, but about one magnetic run in fifty ended in another state."}, "notes": ["A learned potential took the relaxation's first steps, and DFT finished it. No distortion of lower symmetry was looked for, except any that an order of spins or orbitals brings, so the crystal may be unstable against one.", "The hull is built from a list of measured and predicted phases of these elements, in the same method. Most of those were relaxed by a learned potential and then loosely by DFT, which in a few left the potential's cell as it was.", "In our tests the cohesive energies of 22 transition metals missed by 0.4 eV per atom on average, and a compound carries its elements' errors in proportion.", "A label such as Zr1 counts that element's sites, in the structure's order.", "The formation energy is relative to ω-Zr (lower in r²SCAN than its usual form), O₂ molecules and N₂ molecules.", "The gap in r²SCAN is typically 20 to 30% too narrow, by our tests."], "structure": {"cell": {"a": 8.761, "b": 8.791, "c": 8.792, "alpha": 109.59, "beta": 109.48, "gamma": 109.22}, "sites": [["Zr", "1a", 0, 0, 0], ["Zr", "1a", 0.0064, 0.5044, 0.5027], ["Zr", "1a", 0.0368, 0.2854, 0.8138], ["Zr", "1a", 0.2151, 0.2425, 0.535], ["Zr", "1a", 0.2419, 0.0328, 0.7836], ["Zr", "1a", 0.2593, 0.5441, 0.2823], ["Zr", "1a", 0.2909, 0.8202, 0.0354], ["Zr", "1a", 0.4684, 0.7853, 0.7483], ["Zr", "1a", 0.4953, 0.5599, 0.0691], ["Zr", "1a", 0.5051, 0.0651, 0.5665], ["Zr", "1a", 0.5304, 0.2753, 0.3072], ["Zr", "1a", 0.7154, 0.7514, 0.5435], ["Zr", "1a", 0.7502, 0.5302, 0.7932], ["Zr", "1a", 0.7606, 0.0516, 0.2936], ["Zr", "1a", 0.7913, 0.3319, 0.0431], ["Zr", "1a", 0.9702, 0.7902, 0.256], ["O", "1a", 0.0163, 0.2624, 0.0598], ["O", "1a", 0.0237, 0.7594, 0.0213], ["O", "1a", 0.2686, 0.4997, 0.5251], ["O", "1a", 0.4834, 0.3163, 0.5491], ["O", "1a", 0.5272, 0.7966, 0.0163], ["O", "1a", 0.5295, 0.0645, 0.8353], ["O", "1a", 0.7661, 0.8088, 0.3312], ["O", "1a", 0.7989, 0.5439, 0.5606], ["N", "1a", 0.027, 0.5778, 0.2982], ["N", "1a", 0.2115, 0.7601, 0.7532], ["N", "1a", 0.2248, 0.9924, 0.5147], ["N", "1a", 0.239, 0.5702, 0.0483], ["N", "1a", 0.28, 0.0764, 0.0576], ["N", "1a", 0.3011, 0.307, 0.821], ["N", "1a", 0.4841, 0.4934, 0.276], ["N", "1a", 0.4897, 0.8053, 0.5173], ["N", "1a", 0.5153, 0.0235, 0.3209], ["N", "1a", 0.7125, 0.5295, 0.0155], ["N", "1a", 0.7174, 0.7687, 0.7971], ["N", "1a", 0.7352, 0.2592, 0.2359], ["N", "1a", 0.7827, 0.2953, 0.7754], ["N", "1a", 0.9771, 0.0006, 0.7359], ["N", "1a", 0.9836, 0.2763, 0.5563], ["N", "1a", 0.9903, 0.0437, 0.25]], "relaxed_in": "r²SCAN", "before_relaxation": {"source": "a calculated one from the Materials Project", "space_group": "P1", "cell": {"a": 8.765, "b": 8.795, "c": 8.796, "alpha": 109.59, "beta": 109.47, "gamma": 109.24}, "sites": [["Zr", "1a", 0, 0, 0], ["Zr", "1a", 0.0061, 0.5042, 0.5026], ["Zr", "1a", 0.0367, 0.2854, 0.8138], ["Zr", "1a", 0.2148, 0.2424, 0.535], ["Zr", "1a", 0.2417, 0.0328, 0.7836], ["Zr", "1a", 0.2591, 0.544, 0.2824], ["Zr", "1a", 0.2907, 0.8202, 0.0354], ["Zr", "1a", 0.4681, 0.7854, 0.7483], ["Zr", "1a", 0.495, 0.5598, 0.0692], ["Zr", "1a", 0.5049, 0.0652, 0.5665], ["Zr", "1a", 0.5304, 0.2753, 0.3073], ["Zr", "1a", 0.7151, 0.7515, 0.5436], ["Zr", "1a", 0.7499, 0.5302, 0.7931], ["Zr", "1a", 0.7605, 0.0514, 0.2935], ["Zr", "1a", 0.7912, 0.3319, 0.043], ["Zr", "1a", 0.9699, 0.7901, 0.2559], ["O", "1a", 0.0162, 0.2623, 0.0598], ["O", "1a", 0.0235, 0.7594, 0.0211], ["O", "1a", 0.2682, 0.4996, 0.5252], ["O", "1a", 0.4831, 0.3161, 0.5492], ["O", "1a", 0.527, 0.7966, 0.0162], ["O", "1a", 0.5292, 0.0648, 0.8352], ["O", "1a", 0.7657, 0.8086, 0.3311], ["O", "1a", 0.7986, 0.5438, 0.5604], ["N", "1a", 0.0267, 0.5777, 0.298], ["N", "1a", 0.2112, 0.7601, 0.7531], ["N", "1a", 0.2244, 0.9924, 0.5147], ["N", "1a", 0.2389, 0.5704, 0.0485], ["N", "1a", 0.2801, 0.0764, 0.0576], ["N", "1a", 0.3009, 0.307, 0.821], ["N", "1a", 0.4838, 0.4933, 0.2762], ["N", "1a", 0.4894, 0.8054, 0.5173], ["N", "1a", 0.5152, 0.0235, 0.321], ["N", "1a", 0.7122, 0.5295, 0.0154], ["N", "1a", 0.7171, 0.7686, 0.7969], ["N", "1a", 0.7352, 0.2591, 0.2358], ["N", "1a", 0.7827, 0.2954, 0.7754], ["N", "1a", 0.9769, 0.0005, 0.7359], ["N", "1a", 0.9834, 0.2761, 0.5563], ["N", "1a", 0.9901, 0.0435, 0.2499]]}}, "values": {"formation_energy_eV_per_atom": -2.4, "energy_above_hull_meV_per_atom": 0, "cohesive_energy_eV_per_atom": 7.16, "band_gap_eV": 2.06, "gap_is_direct": false, "least_direct_gap_eV": 2.2, "density_g_per_cm3": 5.76, "volume_Å3_per_atom": 13.05, "magnetic_order": "none", "dimensions_of_bonding": 3, "is_polar": true, "nearest_neighbours_Å": {"Zr–N": 2.09, "Zr–O": 2.12}, "neighbours": {"Zr1, Zr2 and Zr7": "2 O at 2.13 to 2.25 Å and 4 N at 2.13 to 2.31 Å", "Zr3 and Zr5": "5 N at 2.12 to 2.24 Å and 1 O at 2.30 to 2.31 Å", "Zr4 and Zr15": "2 O at 2.17 to 2.22 Å and 4 N at 2.12 to 2.24 Å", "Zr6, Zr9, Zr10, Zr11 and Zr14": "4 N at 2.09 to 2.23 Å and 2 O at 2.23 to 2.33 Å", "Zr8": "3 O (1 at 2.12, 1 at 2.18 and 1 at 2.20 Å) and 3 N (1 at 2.14, 1 at 2.16 and 1 at 2.20 Å)", "Zr12": "4 N at 2.13 to 2.24 Å and 2 O at 2.21 and 2.23 Å", "Zr13": "3 N (1 at 2.09, 1 at 2.14 and 1 at 2.20 Å) and 3 O (1 at 2.16, 1 at 2.17 and 1 at 2.26 Å) [ZrN₃O₃ octahedron, angles 78 to 104°]", "Zr16": "2 O at 2.14 and 2.22 Å and 4 N (1 at 2.15, 2 at 2.20 and 1 at 2.23 Å)", "O1, O2, O3, O4 and O5": "4 Zr at 2.13 to 2.33 Å", "O6, O7 and O8": "4 Zr at 2.12 to 2.32 Å", "N1, N2, N3, N4, N5, N6, N7, N9, N10, N11, N12, N13, N14 and N16": "4 Zr at 2.09 to 2.31 Å", "N8 and N15": "4 Zr at 2.11 to 2.20 Å"}, "shortest_distances_of_other_pairs_Å": {"Zr–Zr": 3.22}, "lowest_mixture_of_other_formulas": [{"formula": "Zr3O3N2", "space_group": "Cm", "share_of_atoms": 0.533, "formation_energy_eV_per_atom": -2.903, "structure_is_from": "the Materials Project"}, {"formula": "Zr3N4", "space_group": "Pnma", "share_of_atoms": 0.467, "formation_energy_eV_per_atom": -1.806, "structure_is_from": "the Materials Project"}], "energy_above_that_mixture_meV_per_atom": -9}, "notes_on_the_results": {"notes": ["Through its 1 to 3 O and 3 to 5 N, each Zr shares edges with 6 Zr, and corners with 6 Zr (Zr–N/O–Zr 121 to 131°).", "Another structure of this formula, one from the Materials Project in space group P1 too, lies 4 meV per atom below the crystal, which counts as a tie, and has nearly the same volume.", "No moments survive from a start with parallel spins.", "The band gap is indirect, from the zone-boundary point k = (0.5, 0.5, −0.5) to Γ. The least direct gap lies at Γ. Here k is in the reciprocal axes of the conventional cell."]}, "run_times": {"relaxation_and_ground_state": ["The learned potential PET-MAD, first guess at the structure, which DFT may not use (40 atoms): 63 s on 4 vCPUs (Intel Xeon).", "r²SCAN single point, 2 runs (40 atoms): 31 s (3×3×3 k-mesh, spin-polarised) and 42 s (96 k-points) on 16 vCPUs (AMD EPYC).", "r²SCAN relaxation (40 atoms, 3×3×3 k-mesh, 6 steps): 32 s on 16 vCPUs (AMD EPYC).", "r²SCAN single point with band energies, 2 runs (40 atoms, 3×3×3 k-mesh): 28 s (bands at 29 k-points) and 69 s (bands at 120 k-points) on 16 vCPUs (AMD EPYC).", "Together these used 58 vCPU-minutes."]}}